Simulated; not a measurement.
{"formula": "AlRh2O6", "space_group": "P4_2/mnm", "property": "plasma frequency and Fermi velocity", "method": {"name": "r²SCAN", "program": "The DFT code and BoltzTraP2 26.3.1", "known_error": "In our tests on 28 metals, its plasma frequencies missed the measured ones by 13% in the median and were mostly too high, most of all in the magnets Fe and FeSn, at 1.7 and 2.6 times the measured."}, "notes": ["BoltzTraP2 interpolated the bands from 704 irreducible k-points. The sums over the Fermi surface are at 300 K, without spin–orbit coupling, averaged over magnetic domains. The plasma frequency is Drude's, unscreened. All electrons are taken to have one mean free path λ, which isn't calculated. Correlations that make electrons heavier are left out.", "These are the figures of the magnetic order that is given, and can change much with that order.", "The remaining notes are on the crystal's structure and ground state.", "Without a U, r²SCAN can turn an insulating oxide or halide with moments into a metal.", "r²SCAN can give a metal moments that are too large, or that the real one lacks, and can choose the wrong order."], "structure": {"cell": {"a": 4.442, "c": 9}, "sites": [["Al", "2a", 0, 0, 0], ["Rh", "4e", 0, 0, 0.3318], ["O", "4f", 0.3001, 0.3001, 0], ["O", "8j", 0.3068, 0.3068, 0.3387]], "relaxed_in": "r²SCAN", "starting_structure": "a calculated one from the Alexandria database"}, "values": {"plasma_frequency_eV": 1.25, "rms_fermi_velocity_1e5_m_per_s": 1.42, "resistivity_times_mean_free_path_1e-16_ohm_m2": 47.4, "lowest_plasma_frequency_eV": 1.23, "highest_plasma_frequency_eV": 1.28, "resistivity_times_mean_free_path_along_best_axis_1e-16_ohm_m2": 43.6, "resistivity_times_mean_free_path_along_worst_axis_1e-16_ohm_m2": 49.5}, "ground_state": {"method": "r²SCAN", "program": "dft", "energy_above_hull_meV_per_atom": 41, "magnetic_order": "antiferromagnetic"}, "notes_on_the_results": {"notes": ["The plasma frequency is 1.23 eV in the ab plane and 1.28 along c, with a root mean square of 1.25. On their own k-mesh, these sums have 0.29 states per eV and atom at the Fermi level.", "The resistivity times λ is 49.5 × 10⁻¹⁶ Ω m² in the ab plane and 43.6 along c, with a harmonic mean of 47.4."]}, "run_times": {"this_property": ["r²SCAN single point with band energies, 9 runs (36 atoms, 256 k-points, spin-polarised): from 39 s (bands at 50 k-points) to 2.4 min (bands at 320 k-points) on 16 vCPUs (AMD EPYC), summing to 15 min.", "BoltzTraP2, band interpolation and Boltzmann transport, 4 runs (36 atoms, 20 bands): from 3 s (50 irreducible k-points) to 7 s (704 irreducible k-points) on 4 vCPUs (AMD EPYC), summing to 21 s.", "Together these used 4.0 vCPU-hours."]}}